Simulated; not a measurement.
{"formula": "ZrTi2AuC", "space_group": "P4/mmm", "property": "plasma frequency and Fermi velocity", "method": {"name": "r²SCAN", "program": "The DFT code and BoltzTraP2 26.3.1", "known_error": "In our tests on 28 metals, its plasma frequencies missed the measured ones by 13% in the median and were mostly too high, most of all in the magnets Fe and FeSn, at 1.7 and 2.6 times the measured."}, "notes": ["BoltzTraP2 interpolated the bands from 231 irreducible k-points. The sums over the Fermi surface are at 300 K, without spin–orbit coupling. The plasma frequency is Drude's, unscreened. All electrons are taken to have one mean free path λ, which isn't calculated. Correlations that make electrons heavier are left out."], "values": {"plasma_frequency_eV": 2.71, "rms_fermi_velocity_1e5_m_per_s": 3.38, "resistivity_times_mean_free_path_1e-16_ohm_m2": 24.6, "lowest_plasma_frequency_eV": 2.63, "highest_plasma_frequency_eV": 2.75, "resistivity_times_mean_free_path_along_best_axis_1e-16_ohm_m2": 22.8, "resistivity_times_mean_free_path_along_worst_axis_1e-16_ohm_m2": 29.2}, "structure": {"cell": {"a": 4.197, "c": 4.472}, "sites": [["Zr", "1a", 0, 0, 0], ["Ti", "2e", 0, 0.5, 0.5], ["Au", "1c", 0.5, 0.5, 0], ["C", "1b", 0, 0, 0.5]], "relaxed_in": "r²SCAN", "starting_structure": "a calculated one from the Alexandria database"}, "ground_state": {"method": "r²SCAN", "program": "dft", "energy_above_hull_meV_per_atom": 51, "magnetic_order": "none"}, "notes_on_the_results": {"notes": ["The plasma frequency is 2.75 eV in the ab plane and 2.63 along c, with a root mean square of 2.71. On their own k-mesh, these sums have 0.39 states per eV and atom at the Fermi level.", "The resistivity times λ is 22.8 × 10⁻¹⁶ Ω m² in the ab plane and 29.2 along c, with a harmonic mean of 24.6."]}, "run_times": {"this_property": ["r²SCAN single point with band energies, 3 runs (5 atoms, 588 k-points): from 11 s (bands at 100 k-points) to 17 s (bands at 320 k-points) on 4 vCPUs (AMD EPYC), summing to 39 s.", "BoltzTraP2, band interpolation and Boltzmann transport, 2 runs (5 atoms, 4 bands): 4 s (100 irreducible k-points) and 4 s (231 irreducible k-points) on 4 vCPUs (AMD EPYC).", "Together these used 3.1 vCPU-minutes."]}}